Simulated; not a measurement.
{"formula": "MgV4O10", "space_group": "Amm2", "property": "electronic permittivity and Born charges", "method": {"name": "HSE06 perturbation theory, with the ions held, on the structure from r²SCAN+U (U = 1 eV on V), in its magnetic order and averaged over that order's domains", "program": "dft", "known_error": "In our tests of HSE06 on 15 magnetic insulators, beside four in which it gave no value or didn't finish, the electronic permittivity was typically 6% from the measured one, and no crystal's mean error was much over 10%, except in two compounds of Eu, whose values were 20 and 51% too high."}, "notes": ["The indices and the reflectance, at normal incidence, hold well below the gap and above the vibrations, and the polarisability is by Clausius and Mossotti's relation. A single permittivity is a mean over directions, and the single index and the reflectance follow from the mean electronic permittivity. The principal indices are listed lowest first, and the birefringence is their spread.", "Tensors have x along a and y in the plane of a and b, and a Born tensor is that of the atom at its site's listed position, with a row for each direction of the field. An element's sites are numbered in the structure's order.", "The structure's stability wasn't tested in HSE06.", "The remaining notes are on the crystal's structure and ground state.", "r²SCAN+U can choose the wrong magnetic order, or give one to a crystal that really has none.", "A U can give moments to a compound with one d electron that really has none, as it does the metal SrVO₃, and VO₂, whose ions really pair."], "caution": "Some of these results are doubtful; see the notes after them.", "values": {"electronic_permittivity": 3.61, "refractive_index": 1.9, "principal_refractive_indices": [1.735, 1.953, 2.005], "birefringence": 0.27, "reflectance_below_the_gap": 0.097, "electronic_polarisability_Å3_per_formula_unit": 22.5, "electronic_permittivity_tensor": [[4.02, 0, 0], [0, 3.81, 0], [0, 0, 3.01]], "born_charges_e": [{"site": "Mg", "mean": 2.49, "tensor": [[2.75, 0, 0], [0, 1.83, 0], [0, 0, 2.88]]}, {"site": "V1", "mean": 3.58, "tensor": [[3.94, 0, 0.47], [0, 3.73, 0], [0.16, 0, 3.08]]}, {"site": "V2", "mean": 4.55, "tensor": [[5.53, 0, -0.73], [0, 5.67, 0], [-0.03, 0, 2.47]]}, {"site": "O1", "mean": -2.22, "tensor": [[-3.63, 0, 0], [0, -1.42, 0], [0, 0, -1.61]]}, {"site": "O2", "mean": -2.45, "tensor": [[-5.62, 0, 0], [0, -1.06, 0], [0, 0, -0.66]]}, {"site": "O3", "mean": -1.54, "tensor": [[-1.21, 0, -0.8], [0, -0.73, 0], [-0.39, 0, -2.69]]}, {"site": "O4", "mean": -2.27, "tensor": [[-2.41, 0, -0.26], [0, -3.5, 0], [-0.1, 0, -0.9]]}, {"site": "O5", "mean": -2.43, "tensor": [[-2.23, 0, -0.56], [0, -4.4, 0], [-0.43, 0, -0.67]]}, {"site": "O6", "mean": -0.81, "tensor": [[-0.38, 0, 0.06], [0, -0.45, 0], [-0.03, 0, -1.6]]}]}, "structure": {"cell": {"a": 11.167, "b": 3.605, "c": 10.057}, "sites": [["Mg", "2a", 0, 0, 0], ["V", "4c", 0.1509, 0, 0.3076], ["V", "4c", 0.3514, 0, 0.9044], ["O", "2a", 0, 0, 0.4083], ["O", "2b", 0.5, 0, 0.8393], ["O", "4c", 0.1218, 0, 0.1491], ["O", "4c", 0.1735, 0, 0.8719], ["O", "4c", 0.3201, 0, 0.3559], ["O", "4c", 0.3669, 0, 0.0589]], "relaxed_in": "r²SCAN+U (U = 1 eV on V)", "starting_structure": "a calculated one from the Alexandria database"}, "ground_state": {"method": "r²SCAN+U", "program": "dft", "energy_above_hull_meV_per_atom": 67, "magnetic_order": "antiferromagnetic"}, "notes_on_the_results": {"notes": ["Where the gap without exact exchange is narrow or closed, as it is here, HSE06's electronic permittivity can be far off.", "The remaining notes are on the crystal's structure and ground state.", "Another structure of this formula, one from the Materials Project in space group P-1, lies 47 meV per atom below the crystal."]}, "run_times": {"this_property": ["HSE06 single point (30 atoms, 24 k-points, spin-polarised): 9.1 min on 16 vCPUs (AMD EPYC).", "HSE06 DFPT permittivity and Born charges with their ground state (30 atoms, 24 k-points, further k-points of its own for the field's response, spin-polarised): 15 min on 32 vCPUs (AMD EPYC).", "Together these used 10 vCPU-hours."]}}